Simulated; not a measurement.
{"formula": "La3ZnSn3", "space_group": "C2/m", "property": "magnetic moments under pressure", "method": {"name": "r²SCAN, from cells of slightly less and more volume with the shape and atoms relaxed, at 0 K", "program": "dft", "known_error": "In our tests of r²SCAN on three strongly magnetic metals, the net moment's fall with pressure was within 12% of the measured one in two of them, but three times too small in YFe₂, and in 29 crystals whose d ln m/d ln V was 1 or more, another meta-GGA found no magnetic order in half, and typically differed by a factor of two in the rest."}, "notes": ["The values leave out spin–orbit coupling."], "caution": "The crystal's structure or ground state is in some doubt; see the notes after the results.", "structure": {"cell": {"a": 11.995, "b": 4.675, "c": 15.487, "beta": 108.88}, "sites": [["La", "4i", 0.0254, 0, 0.3851], ["La", "4i", 0.0998, 0, 0.9191], ["La", "4i", 0.2411, 0, 0.2303], ["Zn", "4i", 0.2751, 0, 0.6101], ["Sn", "4i", 0.3475, 0, 0.4519], ["Sn", "4i", 0.3772, 0, 0.9239], ["Sn", "4i", 0.4741, 0, 0.7662]], "relaxed_in": "r²SCAN", "starting_structure": "a calculated one from the Alexandria database"}, "values": {"log_moment_slope_with_log_volume": 0.12, "hydrostatic_bulk_modulus_GPa": 58.4}, "ground_state": {"method": "r²SCAN", "program": "dft", "energy_above_hull_meV_per_atom": 48, "magnetic_order": "ferromagnetic", "kind_of_order_is_decided_in_this_method": false}, "notes_on_the_results": {"notes": ["With 2% less and more volume (steps of 0.02 in ln V), and the shape and atoms relaxed, in the same magnetic order, the pressure changes by +1.22 and −1.11 GPa, which is a bulk modulus of 58.4 GPa. Each 1% of volume changes a by 0.38%, b by 0.30% and c by 0.32%, and the angles too.", "The integral of the spin density's size, which is 0.10 μB per atom, changes by −0.45% when squeezed and by +0.03% when stretched, so d ln m/d ln V is 0.12. The net moment changes by +0.017 and −0.014 μB per formula unit.", "The remaining notes are on the crystal's structure and ground state.", "The magnetic order is undecided, since a rougher run with opposed spins, which are slight within the atomic spheres, ended near or below parallel spins and wasn't followed up. DFT often gives a metal weak moments that the real one lacks, so this one's may not be real."]}, "run_times": {"this_property": ["r²SCAN relaxation in a fixed cell, 7 runs (14 atoms, 288 k-points, spin-polarised): from 2.6 min (2 steps) to 7.6 min (4 steps) on 16 vCPUs (Intel Xeon), summing to 36 min."]}}